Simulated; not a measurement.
{"film": "amorphous InGaZnO₄ of low density (5.24 g/cm³)", "defect": "an oxygen vacancy", "method": "Plane-wave PAW DFT in VASP 6.6.1, with the potentials In_d, Ga_d_GW, Zn, O and H, at 450 eV, in a periodic amorphous cell of about 72 metal atoms, made self-consistent at the one k-point (¼, ¼, ¼). Each run begins with a rough one in PBEsol, which in a charged cell gives a BRMIX warning, as it starts from neutral atoms. Every run is a single point at a structure that r²SCAN relaxed in our DFT code, in a cell that a learned potential had quenched. A defect's structure is a minimum from a search about one site. It needn't be the lowest there, nor its charge the stable one. The cell has one defect for about 100 O, and a uniform background cancels any charge. Its O are matched to the perfect film's by the least movement, which also names any vacant site, and a distance from the defect is from the nearest of that site and its H. The O K edge is the absorption of X-rays by one O's 1s electron, in the dipole approximation, as the mean of three polarisations. The cell is made self-consistent, without spin, with a whole 1s electron or half of one taken from that O and from the cell, in the meta-GGA r²SCAN or LAK. With that density held, the empty levels are found at four special k-points. A line's energy is its level, plus the cost in total energy of the whole hole in the same functional, plus one constant for each method, which puts crystalline ZnO's highest peak at 537.6 eV, the median of seven published spectra, which span 1.1 eV. Lines are Gaussians, 1 eV wide at half height, and there are no vibrations or excitations of a second electron. Everything is for 528 to 548 eV. The edge is where the cross-section first reaches 0.25 Mb, the mean energy is weighted by it, and a peak is a maximum that stands out by 3% of the highest. An initial-state shift is the depth of r²SCAN's 1s level with no hole, less the mean in the perfect cell. For that, the levels of the half of the atoms that lie furthest from the defect are aligned with the perfect cell's. The O is the hydroxyl's, or at a vacancy the one within 4 Å whose level the vacancy changes most, up or down. It's compared with the O at the same site of the perfect film. A film's spectrum would be the mean over all its O. In, Ga and Zn count as bonded to O within 2.65, 2.35 and 2.5 Å, and to H within 2.45, 2.2 and 2.25, and H to O within 1.3.", "film's_making": "The film is modelled by 8 cubic, periodic and stoichiometric cells of 168 atoms, with no surface and no hydrogen of their own. A learned potential cooled each from a melt, at 10 K/ps from 1,900 to 700 K, in a swollen box that it then released, which left it less dense, with wider voids. r²SCAN relaxed the cells to zero pressure, though a cube keeps a shear stress of about 1 GPa, and aged them: it put a vacancy (neutral, and +2) or a proton at each O, or a hydride beside each metal atom, relaxed, undid that and relaxed again, and kept any form that was over 0.04 eV lower with no O–O or metal–metal bond. A wider search can still find lower ones. A sputtered or ALD film isn't made so, and its structure may differ.", "known_errors": "At three sites in r²SCAN with a whole hole, a 3×3×3 mesh in place of the four k-points changed the cross-section by 1% on average, and moved the edge and peaks by at most 0.1 eV, though a faint peak can come or go. No larger cell was tried, and no second code has repeated a spectrum.", "lab_check": "Six measured peaks of crystalline β-Ga₂O₃, In₂O₃ and Mg(OH)₂ were compared with our nearest ones. On the scale that we had fixed beforehand, from the highest peaks of ZnO and MgO, r²SCAN's with a whole hole were 1.0 eV off on average, or 30% of the peaks' spacing, which misses our bar of 15%. That matched different peaks of MgO, so after seeing the spectra we set the scale here on ZnO alone. On it the miss is 0.5 eV (15%) with a whole hole in either functional, which is no fresh test. Half a hole does as well on the oxides, but gives no separate first peak in the hydroxide. The heights weren't checked, and we found no measured spectrum of a film like these or of a defect.", "series": "O K edges: oxygen vacancies in amorphous InGaZnO₄ of low density (5.24 g/cm³)", "cell": {"name": "cell 8, site 117", "atoms_with_no_defect": "In24 Ga24 Zn24 O96", "side_Å": 13.34, "film's_density_g/cm³": 5.24}, "charge": "0", "metals_about_the_vacant_site_in_the_perfect_film": "InZn2", "atoms_within_4_Å_of_the_defect_or_described_below,_by_their_numbers_in_this_cell,_xyz_in_Å": "the vacant site: 0.00 0.00 0.00; Zn 62: -1.31 -0.84 0.13; In 4: 1.12 -1.21 -0.71; Zn 59: -0.72 1.96 -0.38; O 134: -2.42 -0.31 1.61; O 102: -2.38 -0.66 -1.79; O 123: 0.70 2.76 -1.34; O 93: 3.07 -0.99 0.07; O 89: 0.81 -3.22 0.01; O 141: -2.75 1.81 -0.64; O 77: -2.13 -2.63 -0.07; O 164: 2.82 1.21 -1.58; O 86: -1.15 3.33 0.91; O 82: 1.61 -1.77 -2.87; Zn 67: -3.63 0.89 0.84; In 16: 2.49 3.09 -0.31", "O": "atom 141", "is": "the most changed O within 4 Å", "neighbours_(and_how_many_O_each_metal_has)": "Zn at 1.95 Å (4 O), Zn at 1.96 Å (3 O), Zn at 2.05 Å (3 O), In at 2.13 Å (5 O)", "from_the_defect_Å": 3.35, "in_the_perfect_film": "Zn at 1.93 Å (4 O), Zn at 1.95 Å (4 O), In at 2.10 Å (5 O), Zn at 2.31 Å (4 O)", "moved_from_there_Å": 0.2, "initial-state_shift_in_r²SCAN_eV": 0.32, "of_which_the_change_from_the_perfect_film_eV": 0.42, "absorption_in_the_perfect_film": {"cross-section_in_Mb_at_every_0.5_eV_from_528_eV": {"r²SCAN, whole hole": "0.00 0.00 0.00 0.00 0.00 0.02 0.06 0.16 0.32 0.51 0.80 1.11 1.32 1.27 0.98 0.68 0.56 0.61 0.66 0.61 0.50 0.40 0.45 0.57 0.55 0.48 0.44 0.42 0.44 0.48 0.48 0.45 0.44 0.42 0.37 0.35 0.34 0.34 0.35 0.35 0.34", "r²SCAN, half a hole": "0.00 0.00 0.00 0.00 0.01 0.04 0.11 0.21 0.32 0.46 0.69 1.01 1.27 1.35 1.16 0.92 0.87 0.89 0.84 0.75 0.57 0.50 0.61 0.71 0.69 0.60 0.52 0.50 0.56 0.58 0.56 0.56 0.55 0.49 0.44 0.42 0.39 0.39 0.40 0.38 0.36", "LAK, whole hole": "0.00 0.00 0.00 0.00 0.00 0.03 0.09 0.21 0.38 0.60 0.87 1.11 1.28 1.17 0.83 0.60 0.56 0.62 0.62 0.56 0.47 0.39 0.45 0.55 0.52 0.46 0.42 0.40 0.42 0.46 0.47 0.45 0.45 0.42 0.37 0.35 0.34 0.33 0.33 0.33 0.31"}, "peaks_in_eV_(and_Mb)": {"r²SCAN, whole hole": "534.1 (1.34), 536.9 (0.66), 539.7 (0.58), 542.7 (0.49)", "r²SCAN, half a hole": "534.4 (1.35), 539.6 (0.71), 542.3 (0.58)", "LAK, whole hole": "534.1 (1.29), 536.7 (0.64), 539.6 (0.55), 542.8 (0.47)"}, "edge_eV": {"r²SCAN, whole hole": 531.79, "r²SCAN, half a hole": 531.7, "LAK, whole hole": 531.63}, "mean_energy_eV": {"r²SCAN, whole hole": 538.39, "r²SCAN, half a hole": 538.58, "LAK, whole hole": 538.31}}, "absorption_with_the_defect": {"cross-section_in_Mb_at_every_0.5_eV_from_528_eV": {"r²SCAN, whole hole": "0.00 0.00 0.00 0.00 0.00 0.00 0.03 0.14 0.44 0.72 0.83 0.95 0.97 0.92 0.87 0.71 0.54 0.50 0.50 0.52 0.61 0.72 0.68 0.67 0.68 0.60 0.55 0.48 0.41 0.39 0.42 0.43 0.46 0.50 0.48 0.41 0.38 0.36 0.37 0.40 0.38", "r²SCAN, half a hole": "0.00 0.00 0.00 0.00 0.00 0.02 0.09 0.27 0.49 0.64 0.81 0.90 0.96 1.03 1.03 0.86 0.68 0.62 0.61 0.63 0.75 0.77 0.76 0.83 0.83 0.79 0.69 0.55 0.49 0.50 0.51 0.54 0.58 0.58 0.54 0.48 0.42 0.41 0.45 0.45 0.44", "LAK, whole hole": "0.00 0.00 0.00 0.00 0.00 0.01 0.05 0.22 0.54 0.74 0.83 0.92 0.93 0.87 0.79 0.62 0.50 0.49 0.50 0.50 0.60 0.69 0.65 0.65 0.63 0.56 0.52 0.45 0.38 0.38 0.40 0.44 0.48 0.50 0.46 0.41 0.37 0.36 0.38 0.38 0.35"}, "peaks_in_eV_(and_Mb)": {"r²SCAN, whole hole": "533.8 (0.98), 538.6 (0.72), 539.8 (0.69), 544.6 (0.50)", "r²SCAN, half a hole": "534.7 (1.05), 538.3 (0.78), 539.7 (0.84), 544.3 (0.59)", "LAK, whole hole": "533.7 (0.94), 538.5 (0.69), 544.4 (0.50), 547.2 (0.39)"}, "edge_eV": {"r²SCAN, whole hole": 531.72, "r²SCAN, half a hole": 531.45, "LAK, whole hole": 531.56}, "mean_energy_eV": {"r²SCAN, whole hole": 538.71, "r²SCAN, half a hole": 538.86, "LAK, whole hole": 538.67}}, "change_from_the_perfect_film_eV": {"edge": {"r²SCAN, whole hole": -0.07, "r²SCAN, half a hole": -0.25, "LAK, whole hole": -0.07}, "mean energy": {"r²SCAN, whole hole": 0.32, "r²SCAN, half a hole": 0.28, "LAK, whole hole": 0.36}}, "run_times": ["r²SCAN ground state, with core levels and field gradients, in VASP, 2 runs (167 to 168 atoms): 535 to 573 s each on 16 vCPUs (AMD EPYC).", "r²SCAN single point with a core hole, and its absorption at that density, in VASP, 2 runs (167 to 168 atoms): 2,324 to 2,327 s each on 16 vCPUs (AMD EPYC).", "r²SCAN single point with half a core hole, and its absorption at that density, in VASP, 2 runs (167 to 168 atoms): 1,929 to 2,161 s each on 16 vCPUs (AMD EPYC).", "LAK single point with a core hole, and its absorption at that density, in VASP, 2 runs (167 to 168 atoms): 2,587 to 2,730 s each on 16 vCPUs (AMD EPYC, Intel Xeon).", "LAK ground state, with core levels and field gradients, in VASP, 2 runs (167 to 168 atoms): 699 to 772 s each on 16 vCPUs (Intel Xeon)."]}